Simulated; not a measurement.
{"reaction": "Sn(OH)3 → Sn(OH)2 + OH", "what": "Loss of OH from trihydroxotin as a radical, in the gas", "ligands": {"OH": "hydroxo"}, "about": "Each species is calculated as one uncharged molecule in vacuum, in its lowest form found, whatever its form in a real solid, liquid or vapour. Molecules are chosen to fill series, and some have never been made.", "series": ["Loss of OH from M(OH)3 as a radical, in the gas", "Loss of X from SnX3 as a radical, in the gas", "Loss of OH from Sn(OH)ₙ as a radical, in the gas"], "method": {"program": "The DFT code, in Gaussian basis sets, with all electrons and scalar relativity (X2C).", "structures": "Shapes, conformers and spins were searched with the learned potential OrbMol-v2. The lowest few of each spin were then relaxed in PBE0-D3(BJ), which also gave the harmonic vibrations. That used x2c-TZVPPall on C and H, and the energies' basis on other atoms.", "energies": "Single points on those structures, each with a search for lower electronic states, in x2c-TZVPPall (quadruple zeta from K on) with added diffuse functions, and with no counterpoise correction. Open shells are unrestricted, and so is a singlet where that lowers it. Each species has the spin that is lowest in ωB97M-V, which is the main method. ωB97M(2) is a double hybrid.", "CCSD(T)": "On restricted Hartree–Fock orbitals, in x2c-TZVPPall, plus MP2's change on going to x2c-QZVPPall with added diffuse functions. Hf to Hg instead have cc-pwCVTZ-PP and cc-pwCVQZ-PP, with core potentials. The valence is correlated, with any shells just under it, and the rest is frozen. It isn't extrapolated to a complete basis.", "thermal_terms": "An ideal gas at 1 bar, of rigid rotors with PBE0-D3(BJ)'s unscaled harmonic vibrations. The entropy of modes under about 100 cm⁻¹ is damped by Grimme's formula. Only one conformer counts, so entropies and free energies of floppy molecules are rough. All the methods share these terms, and the spin–orbit shift.", "charges_and_bond_orders": "Intrinsic charges and spin populations come from the DFT code's own form of intrinsic atomic orbitals, and bond orders are Wiberg–Mayer indices in similar orbitals.", "spin_orbit_coupling": "Its shift is that of self-consistent two-component PBE0, in a triple-zeta basis with spin–orbit core potentials on heavy atoms. A light degenerate radical has its first-order lowering instead, and a free F, Cl or Br atom has its hydride's shift plus that lowering (an atom's from the DFT code's built-in PBE atom)."}, "check_against_measurements": "This reaction counts as unchecked, as the check had too few cases like it. On 36 measured main-group bond enthalpies (nearly all to H, halogens or alkyls, and none of them to Ga or In), ωB97M-V is off by a mean of 10 kJ/mol (3.1%), and passes the marks that were set beforehand.", "check_of_the_search": "Of 139 random reactions that were searched again, with 2.5 times the effort and other random starts, 0 of 263 species and 2 of 32 saddles came out over 4 kJ/mol lower. The largest fall in a barrier was 41 kJ/mol (13%). The reaction enthalpies moved by a mean of 0.1 kJ/mol (0.04%). That leaves out 1 whose repeat hadn't ended.", "products_less_reactants": {"enthalpy_at_298_K_kJ_per_mol": {"ωB97M-V": 174.8, "PBE0-D3(BJ)": 176.3, "r²SCAN-D4": 186.3, "ωB97M(2)": 174.3, "CCSD(T)": 165.7}, "agreement": "The 5 values agree on its sign. They span 21 kJ/mol, or 12% of ωB97M-V's.", "its_parts_kJ_per_mol": {"ωB97M-V electronic energy": 183.3, "spin–orbit shift": -1.0, "PBE0-D3(BJ) zero-point energy": -8.8, "heating to 298 K": 1.2}, "PBE0-D3(BJ)_entropy_at_298_K_J_per_mol_K": 120, "ωB97M-V_Gibbs_energy_at_1_bar_kJ_per_mol": {"298 K": 139, "500 K": 113, "700 K": 87}, "D3(BJ)_dispersion's_part_of_PBE0's_value_kJ_per_mol": 2.9}, "the_broken_bond_in_PBE0-D3(BJ)": {"ligand": "OH", "distances_Å": {"Sn–O": 1.972}, "bond_order": 0.8, "relaxed_force_constant_N_per_m": 283, "ligand's_intrinsic_charge_e": -0.46, "ligand's_Bader_charge_e": -0.6, "electronic_energy_to_part_the_unrelaxed_fragments_kJ_per_mol": 208, "their_relaxation_afterwards_kJ_per_mol": {"the rest": -24, "the ligand": 0}}, "ceilings_on_the_rate": {"method": "A rough ceiling, as no path was searched: the equilibrium constant, times the rate at which the two products would rejoin if every collision of hard spheres 5 Å across did so, and at most kT/h. A barrier to rejoining, a change of spin or the need to line up makes the real rate lower, perhaps by powers of ten. It's the forward rate alone, in the high-pressure limit, so a small molecule at a reactor's pressure can be far slower, and a surface far faster. The rates aren't checked against measurements, and an error of 10 kJ/mol changes one 8-fold at 300 °C. The methods share their entropies, whose error can be tenfold too, and isn't in the spread.", "200 °C": {"log10_of_the_rate_per_s": {"ωB97M-V": -2.9, "PBE0-D3(BJ)": -3.0, "r²SCAN-D4": -4.1, "ωB97M(2)": -2.8, "CCSD(T)": -1.9}, "spread_across_methods_in_powers_of_ten": 2.3, "in_ωB97M-V": {"set_by": "the products' parting", "ΔH_kJ_per_mol": 174, "log10_of_the_prefactor_of_exp(−ΔH/RT)_per_s": 16.3}}, "300 °C": {"log10_of_the_rate_per_s": {"ωB97M-V": 0.5, "PBE0-D3(BJ)": 0.4, "r²SCAN-D4": -0.5, "ωB97M(2)": 0.6, "CCSD(T)": 1.4}, "spread_across_methods_in_powers_of_ten": 1.9, "in_ωB97M-V": {"set_by": "the products' parting", "ΔH_kJ_per_mol": 173, "log10_of_the_prefactor_of_exp(−ΔH/RT)_per_s": 16.3}}, "400 °C": {"log10_of_the_rate_per_s": {"ωB97M-V": 2.9, "PBE0-D3(BJ)": 2.8, "r²SCAN-D4": 2.0, "ωB97M(2)": 2.9, "CCSD(T)": 3.6}, "spread_across_methods_in_powers_of_ten": 1.6, "in_ωB97M-V": {"set_by": "the products' parting", "ΔH_kJ_per_mol": 172, "log10_of_the_prefactor_of_exp(−ΔH/RT)_per_s": 16.2}}}, "species": [{"species": "Sn(OH)3", "name": "trihydroxotin", "formula": "H3O3Sn", "spin": "doublet", "⟨S²⟩_in_ωB97M-V": 0.757, "starts_relaxed": {"by the learned potential": 40, "by DFT, until clearly higher": 4}, "in_PBE0-D3(BJ)": {"bonds_to_the_centre": [{"ligand": "OH", "count": 3, "distances_Å": {"Sn–O": 1.972}, "bond_order": 0.8, "relaxed_force_constant_N_per_m": 283, "ligand's_intrinsic_charge_e": -0.46}], "angles_degrees": {"O–Sn–O": [105, 106]}, "centre's_charge_e": {"intrinsic": 1.38, "Bader": 1.81}, "centre's_intrinsic_spin_population": 0.57, "dipole_moment_D": 1.9, "highest_filled_level_eV": -6.86, "orbital_gap_eV": 2.94, "zero_point_energy_kJ_per_mol": 100.0, "entropy_at_298_K_J_per_mol_K": 361, "strongest_harmonic_infrared_bands_[cm⁻¹,km/mol]": [[587, 25], [596, 221], [812, 40], [822, 139], [3885, 241]], "atoms_Å": "Sn 0.000 0.000 0.000; O 0.041 1.365 -1.423; H 0.825 1.919 -1.396; O 0.592 0.929 1.636; H 0.286 0.510 2.444; O -1.906 -0.415 0.289; H -2.398 -0.538 -0.526"}}, {"species": "Sn(OH)2", "name": "dihydroxotin", "formula": "H2O2Sn", "spin": "singlet", "spins_tried": ["singlet", "triplet"], "starts_relaxed": {"by the learned potential": 38, "by DFT, until clearly higher": 8}, "in_PBE0-D3(BJ)": {"bonds_to_the_centre": [{"ligand": "OH", "count": 1, "distances_Å": {"Sn–O": 1.989}, "bond_order": 0.84, "relaxed_force_constant_N_per_m": 290, "ligand's_intrinsic_charge_e": -0.5}, {"ligand": "OH", "count": 1, "distances_Å": {"Sn–O": 1.969}, "bond_order": 0.88, "relaxed_force_constant_N_per_m": 315, "ligand's_intrinsic_charge_e": -0.49}], "angles_degrees": {"O–Sn–O": [92]}, "centre's_charge_e": {"intrinsic": 0.99, "Bader": 1.31}, "dipole_moment_D": 2.5, "highest_filled_level_eV": -7.54, "orbital_gap_eV": 5.51, "zero_point_energy_kJ_per_mol": 68.7, "entropy_at_298_K_J_per_mol_K": 297, "strongest_harmonic_infrared_bands_[cm⁻¹,km/mol]": [[360, 125], [448, 68], [582, 128], [618, 96], [729, 79]], "atoms_Å": "Sn 0.000 0.000 0.000; O 1.765 0.188 -0.897; H 2.091 1.079 -1.030; O 0.070 -1.964 -0.115; H 0.875 -2.278 -0.539"}}, {"species": "OH", "name": "hydroxyl radical", "formula": "HO", "smiles": "[OH]", "spin": "doublet", "⟨S²⟩_in_ωB97M-V": 0.753}], "run_times": ["search over shapes, conformers and spins, with the learned potential OrbMol-v2, 3 runs (2 to 7 atoms): 14 to 76 s each on 4 vCPUs (AMD EPYC, Intel Xeon).", "PBE0-D3(BJ) relaxations and vibrations, in the DFT code, 3 runs (2 to 7 atoms): 5 to 375 s each on 4 vCPUs (AMD EPYC).", "single points in four functionals, with PBE0's charges and bond orders, in the DFT code, 3 runs (2 to 7 atoms): 8 to 53 s each on 4 vCPUs (AMD EPYC).", "PBE0 single points without and with spin–orbit coupling, in the DFT code, 3 runs (2 to 7 atoms): 4 to 38 s each on 4 vCPUs (AMD EPYC).", "CCSD(T) in a triple-zeta basis, and MP2 in a quadruple-zeta one, in the DFT code, 2 runs (5 to 7 atoms): 10 to 89 s each on 8 vCPUs (AMD EPYC).", "CCSD(T) in a triple-zeta basis, and MP2 in a quadruple-zeta one, in the DFT code (2 atoms): 3 s on 4 vCPUs (AMD EPYC).", "PBE0-D3(BJ) single points of the two unrelaxed fragments, in the DFT code (5 atoms): 5 s on 4 vCPUs (AMD EPYC)."]}